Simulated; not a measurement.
{"formula": "Yb2NCl3", "space_group": "P-1", "property": "electric field gradients and quadrupole couplings", "method": {"name": "r²SCAN", "program": "dft", "known_error": "In our tests on 74 crystals, none a known magnet or with a U, 83 quadrupole couplings lay typically 10% from the measured ones, but small ones can be far off, and in four salts with nearly degenerate d orbitals Fe's Mössbauer splittings were mostly 1.6 to 3 times too large."}, "notes": ["The gradients are for atoms at rest. Vzz is the tensor's principal value of largest size. A coupling is the size of eQVzz/h, for the isotope's tabulated quadrupole moment Q (Stone, IAEA, INDC(NDS)-0833, 2021). A site's number counts its element's sites in the structure's order.", "Spin–orbit coupling is left out, which can move the gradients at and beside Yb. In our tests it moved some heavy elements' by next to nothing, and Bi's in Bi₂Se₃ by over half.", "The gradients are those of the magnetic state, whose order, uneven filling of the orbitals or slight distortion can give a site a gradient or an asymmetry that the structure's symmetry forbids. Where it makes a site's atoms differ, the largest is given. An NQR line leaves out the hyperfine field of that order, which would split it.", "The remaining notes are on the crystal's structure and ground state.", "r²SCAN binds trivalent Yb too weakly, by about 0.6 eV for each Yb atom beyond its usual error, and divalent YbCl₂ by 0.4, in our tests against measurement. It also puts Yb's filled 4f levels too high, which narrows the gap of a compound of divalent Yb or closes it.", "Beside the open 4f shell of trivalent Ce, Eu or Yb, the gap in r²SCAN usually opens at the 4f levels, and was 4 to 8 times too narrow in our tests on five oxides.", "With spin–orbit coupling a gap in r²SCAN is usually too narrow, so it needn't be nearer the real one than the gap without.", "r²SCAN can choose the wrong magnetic order, or give one to a crystal that really has none."], "caution": "Some of these results are doubtful; see the notes after them.", "values": {"sites": {"Yb1": {"Vzz_1e21_V_per_m2": null}, "Yb2": {"Vzz_1e21_V_per_m2": null}, "N": {"Vzz_1e21_V_per_m2": 5.71, "asymmetry": 0.93, "isotope": "14N", "quadrupole_coupling_size_MHz": 2.82, "highest_NQR_line_MHz": 2.77}, "Cl1": {"Vzz_1e21_V_per_m2": -1.88, "asymmetry": 0.5, "Vzz_axis": "at 37° to its shortest bond (to Yb)", "isotope": "35Cl", "quadrupole_coupling_size_MHz": 3.71, "highest_NQR_line_MHz": 1.93}, "Cl2": {"Vzz_1e21_V_per_m2": -3.74, "asymmetry": 0.61, "Vzz_axis": "at 72° to its shortest bond (to Yb)", "isotope": "35Cl", "quadrupole_coupling_size_MHz": 7.39, "highest_NQR_line_MHz": 3.92}, "Cl3": {"Vzz_1e21_V_per_m2": -3.19, "asymmetry": 0.64, "Vzz_axis": "at 52° to its shortest bond (to Yb)", "isotope": "35Cl", "quadrupole_coupling_size_MHz": 6.31, "highest_NQR_line_MHz": 3.36}}}, "structure": {"cell": {"a": 4.061, "b": 8.223, "c": 9.006, "alpha": 107.05, "beta": 97.76, "gamma": 103.01}, "sites": [["Yb", "2i", 0.1776, 0.2893, 0.075], ["Yb", "2i", 0.3012, 0.9689, 0.7179], ["N", "2i", 0.0391, 0.9941, 0.9265], ["Cl", "2i", 0.2199, 0.6259, 0.7152], ["Cl", "2i", 0.3073, 0.1618, 0.4891], ["Cl", "2i", 0.3594, 0.6723, 0.1229]], "relaxed_in": "r²SCAN", "starting_structure": "a calculated one from the Alexandria database"}, "ground_state": {"method": "r²SCAN", "program": "dft", "energy_above_hull_meV_per_atom": 115, "magnetic_order": "ferromagnetic", "kind_of_order_is_decided_in_this_method": false}, "notes_on_the_results": {"notes": ["In 10²¹ V/m², Vzz comes out as +5.37 (asymmetry 0.75) at Yb1 and −11.7 (asymmetry 0.79) at Yb2. That isn't given as a value, since the f shell may be partly filled, and this calculation can't be relied on for which of its orbitals are filled.", "By Löwdin's projections, Cl1's p orbital along the axis of Vzz holds 1.80 electrons, and the two across it 1.79 each on average; Cl2's p orbital along the axis of Vzz holds 1.84 electrons, and the two across it 1.79 each on average; Cl3's p orbital along the axis of Vzz holds 1.81 electrons, and the two across it 1.78 each on average. These counts move charge from anions to cations, so they compare only between sites with like neighbours, and to about 0.03 electron. In our tests an imbalance of under 0.2 electron followed the gradient poorly.", "Where the asymmetry is near 1, Vzz's sign and axis say little.", "The remaining notes are on the crystal's structure and ground state.", "The magnetic order is undecided, since the lowest states are too close to rank with confidence."]}, "run_times": {"this_property": ["r²SCAN single point with electric field gradients (12 atoms, 160 k-points, spin-polarised): 91 s on 16 vCPUs (Intel Xeon).", "r²SCAN single point (12 atoms, 160 k-points, spin-polarised): 1.7 min on 16 vCPUs (Intel Xeon).", "Together these used 52 vCPU-minutes."]}}